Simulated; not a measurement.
{"formula": "TaRhAu2", "space_group": "I-4m2", "property": "plasma frequency and Fermi velocity", "method": {"name": "r²SCAN", "program": "The DFT code and BoltzTraP2 26.3.1", "known_error": "In our tests on 28 metals, its plasma frequencies missed the measured ones by 13% in the median and were mostly too high, most of all in the magnets Fe and FeSn, at 1.7 and 2.6 times the measured."}, "notes": ["BoltzTraP2 interpolated the bands from 657 irreducible k-points. The sums over the Fermi surface are at 300 K, without spin–orbit coupling. The plasma frequency is Drude's, unscreened. All electrons are taken to have one mean free path λ, which isn't calculated. Correlations that make electrons heavier are left out."], "values": {"plasma_frequency_eV": 3.52, "rms_fermi_velocity_1e5_m_per_s": 3.84, "resistivity_times_mean_free_path_1e-16_ohm_m2": 16.9, "lowest_plasma_frequency_eV": 2.47, "highest_plasma_frequency_eV": 3.94, "resistivity_times_mean_free_path_along_best_axis_1e-16_ohm_m2": 13.2, "resistivity_times_mean_free_path_along_worst_axis_1e-16_ohm_m2": 38.7}, "structure": {"cell": {"a": 3.991, "c": 8.094}, "sites": [["Ta", "2a", 0, 0, 0], ["Rh", "2c", 0, 0.5, 0.25], ["Au", "2b", 0, 0, 0.5], ["Au", "2d", 0, 0.5, 0.75]], "relaxed_in": "r²SCAN", "starting_structure": "a calculated one from the Alexandria database"}, "ground_state": {"method": "r²SCAN", "program": "dft", "energy_above_hull_meV_per_atom": 78, "magnetic_order": "none"}, "notes_on_the_results": {"notes": ["The plasma frequency is 3.94 eV in the ab plane and 2.47 along c, with a root mean square of 3.52. On their own k-mesh, these sums have 0.52 states per eV and atom at the Fermi level.", "The resistivity times λ is 13.2 × 10⁻¹⁶ Ω m² in the ab plane and 38.7 along c, with a harmonic mean of 16.9."]}, "run_times": {"this_property": ["r²SCAN single point with band energies, 5 runs (4 atoms, 800 k-points): from 14 s (bands at 105 k-points) to 49 s (bands at 657 k-points) on 4 vCPUs (Intel Xeon), summing to 2.6 min.", "BoltzTraP2, band interpolation and Boltzmann transport, 3 runs (4 atoms, 3 bands): from 5 s (105 irreducible k-points) to 8 s (657 irreducible k-points) on 4 vCPUs (AMD EPYC), summing to 19 s.", "Together these used 12 vCPU-minutes."]}}